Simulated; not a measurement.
{"title": "On amorphous SiO₂ with 1.4 free OH per nm², one Si atom takes 1 acac", "sort": "removal by an acid", "process": "A model of a step in thermal atomic layer etching. Materials and reagents are varied systematically, so this pair needn't be a known or workable etch.", "surface": "amorphous SiO₂ with 1.4 free OH per nm². The reacting atom is one of the top Si atoms, chosen for its low coordination. It starts with 4 O as neighbours.", "notation": "Each energy is that of its equation's right side less the left, so it's negative where energy is released. What isn't in square brackets is a gas. acac is acetylacetonate.", "series": [{"series": "On oxides, a metal atom takes 1 acac", "what_changes": "the surface", "here": "amorphous SiO₂ with 1.4 free OH per nm²"}, {"series": "On amorphous SiO₂ with 1.4 free OH per nm², one Si atom takes 1 of an anionic ligand", "what_changes": "the ligand", "here": "acac"}, {"series": "On amorphous SiO₂ with 1.4 free OH per nm², one Si atom takes one acac after another", "what_changes": "their number", "here": 1}], "method": {"slab": "The slab was cut from a glass that the learned potential PET-MAD-S 1.6 quenched from the melt, and that r²SCAN+rVV10 relaxed to zero stress. Its lower part is held, and the cut bonds there are capped with H or OH. That potential chose which silanols to condense, and annealed the top, and r²SCAN+rVV10 then chose among several forms. For this record DFT relaxed all but the 34 held atoms of the slab's 95 (Si₂₉H₈O₅₈), in a periodic cell of 12.05 by 12.04 Å at 91° (1.45 nm²) that is 30 Å high.", "dft": "Plane-wave PAW DFT in our DFT code, with a cutoff of 570 eV (around which the plane waves fade out), the Γ point alone, Gaussian smearing of 0.02 eV and a dipole correction. Each gas is one molecule in a box, at the same cutoff. Structures were converged on r²SCAN+rVV10's own forces, to 0.03 eV/Å unless a doubt says otherwise, by our optimiser, in which a learned potential only chooses the next point. Each energy is then a single point with a search for lower electronic states, magnetic ones included. The values in HSE06-D3(BJ), rev-vdW-DF2, RPBE and ωB97M-V are such single points on r²SCAN+rVV10's structures, and not those methods' own minima or saddles. RPBE has no dispersion term, so can put a state that dispersion binds, as it does a large adsorbed molecule, far too high.", "search": "Each changed surface was searched with the potential PET-MAD-S 1.6, learned from r²SCAN without spin, with D3(BJ) added, in 576 relaxations from random starts, short hot dynamics, ligands placed anew, hops of anions and hops of protons. Only forms in which every ligand is whole and bonded to the reacting atom, and no other metal atom has moved by over 1.6 Å, were counted. None was counted in which a bridge between two other Si has opened. Those counts include a deeper search, from new starts and with more moves of anions, for the surface with 1 acac on its Si atom and 1 H on its O atoms. More starts were then made from these states' forms and their relatives' (with other ligands, or more or fewer, on this slab or a like one), and most were first relaxed and ranked with a second learned potential. Such a start led DFT to the given form of [the surface with 1 acac on its Si atom and 1 H on its O atoms]. This record's counts and times leave out that ranking, and the starts that weren't kept. Molecules' shapes and spins were searched with the learned potential OrbMol-v2. DFT relaxed the lowest one or few of each, and its own lowest is given. A lower form may exist."}, "known_errors": ["This sort missed our check against whether acetylacetone etches oxide powders continuously, a little or not at all, which tests only an order. Over 9 cases, the energy of an atom's whole removal from one flat face in r²SCAN+rVV10 put 7 of 20 like pairs (35%) in the measured order, where the mark was 75% and chance gives 50%. So these energies alone don't tell which oxides an acid etches. No other acid was tested. Split afterwards, 4 of 6 pairs of one valence were right, but only 3 of the other 14. The likely reason is that these energies lack the entropy of the gas that is used up, and so favour a metal that takes more ligands.", "A search with twice the effort and another seed led DFT to a form of one of the changed surfaces over 0.1 eV lower in 11 of 46 repeated cases (by up to 1.33 eV). Those repeats were made without any deeper search. On halides, slabs with 1.5 to 2.1 times the atoms changed 12 cases' energies by 0.076 eV on average (2.1% of their mean size), and by at most 0.22. VASP, on the same structures and where it found the same total moments, changed 26 cases' energies by 0.035 eV on average (1.3% of their mean size), and by at most 0.18. A finer k-mesh changed 24 cases' energies by 0.007 eV on average (0.2% of their mean size), and by at most 0.08.", "With two or more ligands on the atom, one search alone can miss a far lower form. ", "Molecules and crystals passed our check of the changes between like cases, against measured or tabulated enthalpies, which include the vibrations that these energies lack. r²SCAN+rVV10's mean errors, with their shares of the enthalpies' mean size, were 0.17 eV (5%) for 19 sublimations of halides, 0.10 eV (9%) for 13 gaseous dimers and adducts, 0.31 eV (33%) for 9 gas reactions that each exchange two to four F for Cl (half of it from InF₃ alone) and 0.33 eV (35%) for 4 reactions that form gaseous acetylacetonates. In the first two groups its values mostly lie above the enthalpies. On r²SCAN+rVV10's structures the four shares were 4, 8, 50 and 52% in HSE06-D3(BJ); 11, 10, 39 and 46% in rev-vdW-DF2; 43, 42, 41 and 53% in RPBE; 4, 5, 35 and 24% in ωB97M-V.", "Energies are electronic ones, extrapolated to no smearing, with no zero-point, thermal or entropy terms and no spin–orbit coupling. They hold for this slab and coverage, and the slab's size wasn't varied for this case.", "These are differences between minima. No barrier was calculated, nor any decomposition of the ligands, and each gas is the one written molecule, though some would condense or form larger ones."], "doubts": ["This is one patch of 1.5 nm² of one glass, whose sites differ from each other and from other patches'. It has strained small rings, and hollows about 5 Å deep. Its two silanols are a vicinal pair, with no hydrogen bond. One top Si is strongly flattened, and may be unusually reactive.", "The reacting Si is in a strained three-membered ring, so it's probably more reactive than most of a silica surface."], "values": [{"quantity": "energy to take up the last ligand from its acid", "definition": "[the starting surface] + Hacac → [the surface with 1 acac on its Si atom and 1 H on its O atoms]", "eV": {"r²SCAN+rVV10": -2.44, "HSE06-D3(BJ)": -2.38, "rev-vdW-DF2": -2.05, "RPBE": -0.53, "ωB97M-V": -2.44}, "agreement": "The 4 methods with dispersion agree on the sign, and span 0.39 eV, or 16% of r²SCAN+rVV10's value. RPBE, without dispersion, has the same sign as r²SCAN+rVV10."}], "states": {"about": "All of these are r²SCAN+rVV10's, unless a key names another method. An atom's number is its place in the cell, and a bonded neighbour is any atom within about 1.3 times the sum of the covalent radii. A slab's gap and edges are those of the whole thin slab at its k-points, surface states and underside included, so they aren't the material's own. The dipole is the whole cell's, and is positive where its positive end is on top. Numbers differ from state to state. Positions are those of the reacting atom, its ligands and their bonded neighbours, or of the atoms around a vacancy, with the vacuum along +z.", "each": [{"state": "the starting surface", "formula": "Si₂₉H₈O₅₈", "bonded_neighbours_Å": {"Si79": "O94 1.62, O70 1.62, O68 1.65, O80 1.67"}, "bonds_that_tie_it_to_the_surface_Å": {"Si79": [1.62, 1.65, 1.67]}, "bader_charges_e": {"Si79": 3.34}, "gap_eV": {"r²SCAN+rVV10": 5.78, "HSE06-D3(BJ)": 6.88}, "band_edges_from_the_vacuum_eV": {"r²SCAN+rVV10": {"highest_filled": -7.85, "lowest_empty": -2.07}, "HSE06-D3(BJ)": {"highest_filled": -8.77, "lowest_empty": -1.89}}, "dipole_e_Å": -0.31, "positions_Å": "O68 11.74 6.12 13.35; O70 9.80 6.16 15.10; Si79 11.40 6.35 14.95; O80 12.15 7.78 15.38; O94 12.05 5.18 15.87"}, {"state": "the surface with 1 acac on its Si atom and 1 H on its O atoms", "formula": "Si₂₉C₅H₁₆O₆₀", "other_starts_relaxed_by_dft_lie_higher_by_eV": [0.2, 0.26, 0.72], "bonded_neighbours_Å": {"Si79": "O70 1.60, O68 1.61, O94 1.63, O97 1.68", "H96": "O94 0.97"}, "bonds_that_tie_it_to_the_surface_Å": {"Si79": [1.6, 1.61]}, "ligands'_bonds_to_metal_atoms_Å": ["acac: O97–Si79 1.68, O103–Si71 1.75"], "rise_from_its_starting_place_Å": -0.24, "bader_charges_e": {"Si79": 3.34, "O97": -1.41, "O103": -1.38, "sum over the ligands": -0.82}, "gap_eV": {"r²SCAN+rVV10": 3.03, "HSE06-D3(BJ)": 4.2}, "band_edges_from_the_vacuum_eV": {"r²SCAN+rVV10": {"highest_filled": -6.59, "lowest_empty": -3.56}, "HSE06-D3(BJ)": {"highest_filled": -7.44, "lowest_empty": -3.24}}, "dipole_e_Å": 0.35, "positions_Å": "O68 11.69 5.94 13.36; O70 9.59 4.73 14.52; Si71 9.43 0.52 14.44; Si79 11.05 5.35 14.71; O94 11.00 6.43 15.93; H96 10.10 6.77 16.08; O97 12.08 4.12 15.19; C98 11.79 2.93 15.70; C99 12.75 1.87 15.35; C100 10.73 2.79 16.58; C101 10.03 1.60 16.81; C102 9.08 1.47 17.94; O103 10.14 0.57 16.03; H104 12.62 0.98 15.95; H105 12.62 1.60 14.30; H106 13.76 2.28 15.46; H107 10.33 3.68 17.05; H108 9.39 0.61 18.54; H109 9.04 2.36 18.56; H110 8.09 1.23 17.54"}, {"state": "Hacac", "formula": "C₅H₈O₂", "bonded_neighbours_Å": {"H1": "O8 1.03"}, "bader_charges_e": {"H1": 0.65, "O8": -1.2}}]}, "run_times": ["r²SCAN+rVV10 relaxation in our DFT code, with the learned potential PET-MAD choosing the steps, 5 runs (95 to 110 atoms): 63 to 90 s each on 16 vCPUs (AMD EPYC, AMD EPYC 9755, Intel Xeon).", "r²SCAN+rVV10 single point in our DFT code, with a search for lower electronic states, 5 runs (95 to 110 atoms): 64 to 120 s each on 16 vCPUs (AMD EPYC, AMD EPYC 9755).", "search for low forms with the learned potential PET-MAD and D3(BJ), 5 runs (95 to 110 atoms): 2,743 to 6,068 s each on 16 vCPUs (AMD EPYC).", "rev-vdW-DF2 single point in our DFT code, with a search for lower electronic states, 2 runs (95 to 110 atoms): 82 to 97 s each on 16 vCPUs (AMD EPYC, AMD EPYC 9755).", "RPBE single point in our DFT code, with a search for lower electronic states, 2 runs (95 to 110 atoms): 34 to 58 s each on 16 vCPUs (AMD EPYC, AMD EPYC 9755).", "HSE06-D3(BJ) single point in our DFT code, with a search for lower electronic states (95 atoms): 17 s on one H200.", "ωB97M-V single point in our DFT code, with a search for lower electronic states (95 atoms): 24 s on one H200.", "HSE06-D3(BJ) single point in our DFT code, with a search for lower electronic states (110 atoms): 24 s on one H100.", "ωB97M-V single point in our DFT code, with a search for lower electronic states (110 atoms): 34 s on one H100.", "search for a molecule's low forms with the learned potential OrbMol-v2 (15 atoms): 105 s on 8 vCPUs (AMD EPYC).", "r²SCAN+rVV10 relaxation of a molecule in our DFT code, with the learned potential OrbMol-v2 choosing the steps (15 atoms): 28 s on 16 vCPUs (AMD EPYC).", "r²SCAN+rVV10 single point of a molecule in our DFT code, with a search for lower electronic states (15 atoms): 48 s on 8 vCPUs (AMD EPYC).", "rev-vdW-DF2 single point of a molecule in our DFT code, with a search for lower electronic states (15 atoms): 30 s on 8 vCPUs (AMD EPYC).", "RPBE single point of a molecule in our DFT code, with a search for lower electronic states (15 atoms): 18 s on 8 vCPUs (AMD EPYC).", "HSE06-D3(BJ) single point of a molecule in our DFT code, with a search for lower electronic states (15 atoms): 13 s on one H200.", "ωB97M-V single point of a molecule in our DFT code, with a search for lower electronic states (15 atoms): 21 s on one H200."]}